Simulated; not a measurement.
{"formula": "BeTe", "space_group": "F-43m", "property": "the elastic constants, and the bulk, shear and Young's moduli", "method": {"name": "small strains, starting from the crystal as relaxed in BEEF-vdW", "program": "VASP 6.6.1", "run_in": "BEEF-vdW", "as_run": ["VASP strained the relaxed crystal, in BEEF-vdW."], "in_general": "The cell is strained slightly along each independent direction, its atoms are relaxed, and the elastic constants are read from the stresses, in the ground state's own method and magnetic order. The moduli are Hill's means for a dense polycrystal at 0 K. They say how a perfect crystal gives at first, and nothing of when it yields or breaks. Our DFT code, VASP or ABINIT gives the forces and stresses, and our own scripts fit the constants to them. Outside our DFT code they also relax the atoms, and they correct VASP's stress for its cutoff."}, "notes": ["VASP strained the relaxed crystal, in BEEF-vdW."], "structure": {"cell": {"a": 5.688}, "sites": [["Be", "4a", 0, 0, 0], ["Te", "4c", 0.25, 0.25, 0.25]], "relaxed_in": "BEEF-vdW", "starting_structure": "a calculated one from the Materials Project"}, "values": {"bulk_modulus_in_GPa": 57, "shear_modulus_in_GPa": 40, "Young's_modulus_in_GPa": 98}, "notes_on_the_results": {"notes": ["Elastic constants in GPa (atoms relaxed under strains of about 1%): C₁₁ = 97.2, C₁₂ = 36.3, C₄₄ = 48.6.", "A polycrystal, by Hill's mean: bulk modulus 56.6 GPa, shear modulus 40.3 GPa, Young's modulus 97.7 GPa, Poisson's ratio 0.21."]}, "run_times": {"this_calculation": ["The learned potential PET-OMat, finite-difference Hessian to precondition DFT's relaxation, 2 runs (2 atoms): 7 to 9 s each on 4 vCPUs (AMD EPYC).", "VASP, BEEF-vdW relaxation in a fixed cell for the elastic constants, 2 runs (2 atoms, 7×7×7 k-mesh, 2 steps): 25 to 27 s each on 16 vCPUs (Intel Xeon).", "Together these used 15 vCPU-minutes."]}}